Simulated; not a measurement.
{"formula": "Sr2SmNbO6", "space_group": "P2_1/c", "property": "relaxed structure and formation energy", "method": {"name": "r²SCAN", "program": "our DFT code", "known_error": "On compounds of trivalent lanthanides with 4f in the core in our tests, it missed measured volumes by 1.5% and five formation enthalpies by 0.1 eV per atom on average. Its competing phases and elements may have used any of our builds. Put on one zero, their energies agreed within 0.13 meV per atom in nine of ten, but about one magnetic run in fifty ended in another state."}, "notes": ["A learned potential took the relaxation's first steps, and DFT finished it. No distortion of lower symmetry was looked for, except any that an order of spins or orbitals brings, so the crystal may be unstable against one.", "The hull is built from a list of measured and predicted phases of these elements, in the same method. Most of those were relaxed by a learned potential and then loosely by DFT, which in a few left the potential's cell as it was.", "A label such as O1 counts that element's sites, in the structure's order.", "The formation energy is relative to fcc Sr (ferromagnetic in r²SCAN, unlike the real metal; the moments lower that metal by about 8 meV per Sr atom), rhombohedral Sm, bcc Nb and O₂ molecules.", "Sm is calculated as trivalent, with its 4f electrons held in the core, so their moment and levels are left out. Its PAW file is pslibrary's, regenerated with an added f projector that was set by agreement with VASP.", "Holding 4f in the core leaves false steps in formation energy from one lanthanide to the next. In our tests against measurement, and relative to La₂O₃, the sesquioxides in plain r²SCAN are bound too weakly by 0.4 eV for each Pr, 0.25 for Nd and 0.1 for Sm, and too strongly by up to 0.1 for Tb to Er and 0.2 for Tm. Gd's and Lu's, with 4f in the valence, are 0.15 and 0.2 too weak on that scale. The steps are smaller in alloys. The energy above the hull mostly cancels these steps. A frozen 4f shell overstates the lanthanides' contraction. In our r²SCAN tests against measured cells, insulators' volumes were typically 2% too large with Pr or Nd and 1 to 2% too small with Dy to Tm, against 0.5% too large with Y, La or Lu. Sm's empty 4f level may really lie below the conduction band, and narrow the gap.", "The gap in r²SCAN is usually too narrow, unless a real 4f level lies inside it."], "caution": "Some of these results are doubtful; see the notes after them.", "values": {"formation_energy_eV_per_atom": -3.329, "energy_above_hull_meV_per_atom": 0, "band_gap_eV": 3.76, "gap_is_direct": false, "least_direct_gap_eV": 3.86, "density_g_per_cm3": 5.88, "volume_Å3_per_atom": 14.53, "magnetic_order_without_4f_moments": "none", "dimensions_of_bonding": 3, "is_polar": false, "nearest_neighbours_Å": {"Nb–O": 2.0, "Sm–O": 2.31, "Sr–O": 2.5}, "neighbours": {"Sr": "8 O at 2.50 to 2.97 Å [2 more O at 3.42 to 3.48 Å]", "Sm": "6 O (4 at 2.31 and 2 at 2.32 Å) [SmO₆ octahedron]", "Nb": "6 O (4 at 2.00 and 2 at 2.01 Å) [NbO₆ octahedron]", "O1": "1 Nb at 2.00 Å, 1 Sm at 2.31 Å and 2 Sr at 2.50 and 2.62 Å", "O2": "1 Nb at 2.00 Å, 1 Sm at 2.31 Å and 3 Sr (1 at 2.52, 1 at 2.81 and 1 at 2.95 Å)", "O3": "1 Nb at 2.01 Å, 1 Sm at 2.32 Å and 3 Sr (1 at 2.53, 1 at 2.78 and 1 at 2.97 Å)"}, "shortest_distances_of_other_pairs_Å": {"Sr–Sm": 3.43, "Sr–Nb": 3.44}, "lowest_mixture_of_other_formulas": [{"formula": "Sr4Nb2O9", "space_group": "P6_3/m", "share_of_atoms": 0.75, "formation_energy_eV_per_atom": -3.182, "structure_is_from": "the Materials Project"}, {"formula": "Sm2O3", "space_group": "Ia-3", "share_of_atoms": 0.25, "formation_energy_eV_per_atom": -3.729, "structure_is_from": "the Materials Project"}], "energy_above_that_mixture_meV_per_atom": -10}, "structure": {"cell": {"a": 5.845, "b": 5.969, "c": 10.15, "beta": 124.89}, "sites": [["Sr", "4e", 0.2599, 0.0428, 0.7491], ["Sm", "2a", 0, 0, 0], ["Nb", "2d", 0.5, 0, 0.5], ["O", "4e", 0.1789, 0.0313, 0.2695], ["O", "4e", 0.2712, 0.6898, 0.0454], ["O", "4e", 0.3653, 0.2258, 0.0515]], "relaxed_in": "r²SCAN", "before_relaxation": {"source": "a calculated one from the Materials Project", "space_group": "P2_1/c", "cell": {"a": 5.894, "b": 6.036, "c": 10.249, "beta": 124.84}, "sites": [["Sr", "4e", 0.2597, 0.0436, 0.7487], ["Sm", "2a", 0, 0, 0], ["Nb", "2d", 0.5, 0, 0.5], ["O", "4e", 0.1766, 0.033, 0.2684], ["O", "4e", 0.2692, 0.6901, 0.0456], ["O", "4e", 0.3659, 0.2241, 0.0526]]}}, "notes_on_the_results": {"notes": ["Through its 8 O, Sr shares faces with 1 Sm and 1 Nb, edges with 4 Sr, 2 Sm and 2 Nb, and corners with 6 Sr, 1 Sm and 1 Nb. Through its 6 O, Sm shares faces with 2 Sr, edges with 4 Sr, and corners with 2 Sr and 6 Nb. Through its 6 O, Nb shares faces with 2 Sr, edges with 4 Sr, and corners with 2 Sr and 6 Sm.", "Learned potentials relaxed some other structures of this formula and put them higher, and DFT didn't calculate them, so one may still be lower. The nearest are in space groups Pn-3 and Fm-3m, and are estimated to lie about 35 and 105 meV per atom higher.", "The relaxed crystal is itself among the listed phases, one from the Materials Project, and the Materials Project or the COD lists a sample in its space group.", "No moments survive from a start with parallel spins.", "The band gap is indirect, from a point near k = (0.03, 0.34, −0.31) to Γ. The least direct gap lies at Γ. Here k is in the reciprocal axes of the conventional cell."]}, "run_times": {"relaxation_and_ground_state": ["The learned potential PET-OMat, first guess at the structure, which DFT may not use (20 atoms): 7 s on 4 vCPUs (AMD EPYC).", "Our DFT code, r²SCAN single point (20 atoms, 36 k-points, spin-polarised): 18 s on 4 vCPUs (AMD EPYC).", "Our DFT code, r²SCAN single point (20 atoms, 140 k-points): 10 s on 16 vCPUs (AMD EPYC).", "Our DFT code, r²SCAN relaxation (20 atoms, 36 k-points, 5 steps): 8 s on 16 vCPUs (AMD EPYC).", "Our DFT code, r²SCAN single point with band energies, 2 runs (20 atoms, 36 k-points): 10 s (bands at 46 k-points) and 14 s (bands at 97 k-points) on 16 vCPUs (AMD EPYC).", "Our DFT code, r²SCAN single point with band energies (20 atoms, 36 k-points, bands at 15 k-points): 15 s on 4 vCPUs (AMD EPYC).", "Together these used 14 vCPU-minutes."]}}